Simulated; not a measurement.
{"material": "amorphous Al₄₆La₂₄B₁₆Si₁₄ oxide", "nominal_atomic_percent": {"Al": 17.9, "B": 6.23, "La": 9.34, "O": 61.09, "Si": 5.45}, "how_its_cells_were_made": "The learned potential PET-MAD-S 1.6 cooled 6 melts of about 101 atoms (starting temperature 3800 to 4200 K) at 110 to 120 K/ps, with its pressure corrected to DFT's, to 45% of their starting temperature, and then to 300 K in a few ps. VASP, in r²SCAN+rVV10 without spin, then relaxed each glass's atoms and volume at 0 K. Springs kept the hot anions from pairing. So fast a quench leaves more disorder than a real glass has, and the composition may really crystallise or unmix.", "cell": "Number 5 of 6. One cell's values scatter about the glass's.", "atoms_in_the_cell": {"Al": 17, "B": 6, "La": 9, "O": 60, "Si": 6}, "structure": {"method": "A learned potential's quench, last relaxed in r²SCAN+rVV10 by our DFT code.", "cubic_cell_side_angstrom": 10.801, "positions_angstrom": {"Al": [[3.71, 5.18, 4.18], [5.02, 7.9, 4.36], [1.4, 3.72, 0.07], [6.42, 3.64, 8.15], [7.19, 4.97, 0.1], [8.56, 0.23, 1.88], [0.56, 2.07, 2.12], [7.05, 1.5, 6.42], [9.84, 4.63, 2.28], [8.31, 10.2, 10.2], [4.21, 9.74, 1.7], [6.25, 10.59, 3.96], [7.25, 7.47, 8.7], [2.42, 7.61, 5.8], [7.44, 4.54, 5.36], [4.02, 4.8, 1.35], [5.33, 6.4, 6.51]], "B": [[5.33, 9.28, 10.19], [3.42, 7.52, 2.01], [0.34, 6.38, 0.67], [5.17, 6.78, 10.15], [6.88, 4.51, 2.45], [9.06, 10.58, 7.71]], "La": [[1.3, 10.68, 7.15], [0.09, 5.64, 5.39], [3.57, 1.81, 4.25], [4.77, 10.01, 7.15], [8.5, 8.31, 5.77], [4.71, 1.87, 10.0], [9.78, 1.75, 4.7], [2.3, 7.28, 9.13], [8.96, 2.52, 10.28]], "O": [[2.08, 4.09, 7.69], [5.87, 0.76, 5.38], [5.92, 4.88, 1.5], [10.51, 4.86, 7.79], [3.0, 8.31, 1.01], [9.83, 9.5, 7.5], [10.05, 4.02, 3.88], [3.4, 0.22, 0.75], [0.42, 3.09, 9.47], [6.35, 1.85, 7.96], [2.51, 0.98, 9.21], [7.68, 0.71, 0.42], [2.76, 9.19, 7.98], [2.35, 6.16, 4.76], [6.41, 8.92, 4.55], [3.85, 3.89, 2.97], [10.35, 7.75, 4.41], [6.4, 7.65, 7.18], [5.21, 10.4, 9.44], [4.23, 5.99, 10.62], [4.91, 8.03, 9.57], [3.17, 0.63, 6.2], [7.84, 0.13, 3.41], [3.9, 5.93, 7.46], [6.79, 4.29, 3.72], [4.56, 3.57, 8.28], [9.75, 1.44, 2.12], [1.83, 9.01, 4.89], [8.5, 5.94, 5.41], [4.16, 8.32, 2.93], [6.62, 3.53, 10.05], [1.12, 5.54, 10.71], [1.33, 1.7, 0.62], [9.37, 9.69, 0.84], [7.87, 2.82, 5.64], [5.18, 6.18, 4.68], [10.42, 10.31, 4.8], [8.69, 6.67, 8.13], [3.74, 3.96, 5.64], [8.24, 3.84, 8.12], [3.36, 6.2, 2.28], [0.22, 2.33, 6.85], [6.29, 4.85, 6.75], [4.14, 8.06, 5.88], [8.26, 0.22, 6.67], [5.61, 9.27, 0.71], [7.53, 8.96, 9.41], [0.29, 7.7, 0.16], [1.3, 1.84, 3.64], [8.91, 5.06, 10.17], [1.28, 7.12, 7.03], [4.83, 0.06, 2.98], [0.58, 9.28, 2.46], [9.09, 0.43, 8.96], [10.46, 6.17, 1.81], [8.11, 4.44, 1.69], [6.52, 6.39, 10.0], [3.15, 3.63, 0.31], [1.0, 10.05, 10.67], [0.09, 3.6, 1.32]], "Si": [[0.15, 9.14, 0.91], [0.42, 9.09, 4.11], [9.07, 5.17, 8.53], [3.61, 4.33, 7.22], [2.07, 0.48, 10.67], [0.62, 3.46, 7.91]]}}, "density": {"method": "The volume that VASP's r²SCAN+rVV10 gave after the learned potential's quench.", "known_error": "It was 4% from the measured density (root mean square) in 45 oxide glasses and dense films.", "g_per_cm3": 3.82}, "thermal_conductivity": {"method": "Calculated by the harmonic theory of Allen and Feldman, in r²SCAN+rVV10 without spin, by our plane-wave PAW DFT code. That relaxed the cell's atoms again at its volume, to 0.003 eV/Å, and found its force constants by perturbation theory, at 500 eV and Γ. They were interpolated to 4×4×4 wavevectors, with the long-ranged forces of the Born charges. A mode's diffusivity sums its couplings to the others by the heat flux, and we gave that sum's delta function a Gaussian's standard deviation of 1.4 meV, which is four spacings of the lower half of the modes. The modes have Bose–Einstein statistics, and the structure is frozen at every temperature. Anharmonicity, the long free paths of sound waves, any electrons' heat and a film's interfaces are left out.", "known_error": "It usually reads low, and it failed its check on films. For about 55 bulk oxide glasses at room temperature, it gave a median 0.8 of the measured value, and 0.65 to 1.1 for eight in ten. About a quarter of those were measured as diffusivities, which we multiplied by our own heat capacities. For 19 oxide and nitride films the median was 0.8 too, but that range was 0.5 to 1.6, and it predicted the changes between one laboratory's films no better than assuming none. In–Zn and In–Ga–Zn oxides read 0.45 to 0.75, and no oxide of Hf or Zr could be checked. Other temperatures are nearly unchecked, and the cold values can be much lower still, as Si₃N₄'s was at 100 K.", "at_300_k_w_per_m_k": 0.796, "along_x_y_and_z_at_300_k_w_per_m_k": [0.81, 0.82, 0.758], "by_temperature_w_per_m_k": {"100 K": 0.393, "150 K": 0.551, "200 K": 0.662, "250 K": 0.74, "300 K": 0.796, "400 K": 0.868, "500 K": 0.91, "600 K": 0.936}}, "dielectric_response": {"method": "Perturbation theory in r²SCAN+rVV10 by our DFT code, on a shifted 2×2×2 mesh, with the ions' part from the harmonic modes at Γ. One soft mode can dominate that part in a cell.", "known_error": "These weren't themselves checked against measurements. In 356 oxide cells both constants were a median 2% above those of a method in VASP, whose static constant erred by about 25% against measured oxides. That one was 1.6 to 1.8 times too high for five of nine films with much La or Zr, and only 0.4 to 0.6 of the four highest measured constants, those of Nb₂O₅, SrTa₂O₆, LaLuO₃ and a bismuth borate.", "electronic_dielectric_constant": 2.98, "static_dielectric_constant": 11.3, "mean_born_charges_e": {"Al": 2.74, "B": 2.19, "La": 3.94, "O": -1.91, "Si": 3.26}}, "run_times": ["r²SCAN+rVV10 relaxation, perturbation theory with a field and Allen–Feldman sums in our DFT code (98 atoms): 420 s on 16 vCPUs (AMD EPYC)."]}